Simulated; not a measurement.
{"formula": "Y2AuGa3", "space_group": "Cm", "property": "relaxed structure and formation energy", "method": {"name": "r²SCAN", "program": "our DFT code", "known_error": "On alloys and other crystals with few anions or none in our tests, it missed measured formation enthalpies by 0.05 eV per atom and volumes by 1.5% on average. Its competing phases and elements may have used any of our builds. Put on one zero, their energies agreed within 0.13 meV per atom in nine of ten, but about one magnetic run in fifty ended in another state."}, "notes": ["A learned potential took the relaxation's first steps, and DFT finished it. No distortion of lower symmetry was looked for, except any that an order of spins or orbitals brings, so the crystal may be unstable against one.", "The values with spin–orbit coupling rest on a further run, with no atom moved and the spins started along c. All the others leave it out. In our tests on six compounds, our DFT code and VASP differed by 0.01 eV per atom on average in the coupling's effect on the formation energy.", "The hull is built from a list of measured and predicted phases of these elements, in the same method. Most of those were relaxed by a learned potential and then loosely by DFT, which in a few left the potential's cell as it was.", "In our tests the cohesive energies of 22 transition metals missed by 0.4 eV per atom on average, and a compound carries its elements' errors in proportion.", "The states at the Fermi level are averaged over about 0.1 eV.", "A label such as Y1 counts that element's sites, in the structure's order.", "The formation energy is relative to hcp Y (ferromagnetic in r²SCAN, unlike the real metal; the moments lower that metal by about 40 meV per Y atom), fcc Au and α-Ga."], "caution": "Some of these results are doubtful; see the notes after them.", "structure": {"cell": {"a": 10.425, "b": 4.439, "c": 7.218, "beta": 133.01}, "sites": [["Y", "2a", 0, 0, 0], ["Y", "2a", 0.0718, 0, 0.5785], ["Au", "2a", 0.3665, 0, 0.5767], ["Ga", "2a", 0.3714, 0, 0.1712], ["Ga", "2a", 0.6942, 0, 0.3958], ["Ga", "2a", 0.6983, 0, 0.9921]], "relaxed_in": "r²SCAN", "before_relaxation": {"source": "a calculated one from the Alexandria database", "space_group": "Cm", "cell": {"a": 10.471, "b": 4.485, "c": 7.218, "beta": 132.68}, "sites": [["Y", "2a", 0, 0, 0], ["Y", "2a", 0.0746, 0, 0.5807], ["Au", "2a", 0.3678, 0, 0.5763], ["Ga", "2a", 0.3724, 0, 0.1737], ["Ga", "2a", 0.6954, 0, 0.3961], ["Ga", "2a", 0.6992, 0, 0.9929]]}}, "values": {"formation_energy_eV_per_atom": -0.807, "energy_above_hull_meV_per_atom": 40, "cohesive_energy_eV_per_atom": 4.17, "band_gap_eV": 0.0, "states_at_fermi_level_per_eV_per_atom": 0.45, "unenhanced_sommerfeld_coefficient_mJ_per_K2_per_mol_of_atoms": 1.06, "density_g_per_cm3": 7.94, "volume_Å3_per_atom": 20.36, "magnetic_order": "ferromagnetic", "kind_of_order_is_decided_in_this_method": false, "net_moment_μB_per_formula_unit": 0.43, "formation_energy_with_spin_orbit_eV_per_atom": -0.821, "band_gap_with_spin_orbit_eV": 0.0, "states_at_fermi_level_with_spin_orbit_per_eV_per_atom": 0.45, "dimensions_of_bonding": 3, "is_polar": true, "nearest_neighbours_Å": {"Ga–Ga": 2.55, "Au–Ga": 2.58, "Y–Ga": 3.05, "Y–Au": 3.08}, "neighbours": {"Y1": "9 Ga at 3.05 to 3.24 Å, 3 Au (1 at 3.20 and 2 at 3.22 Å) and 1 Y at 3.60 Å", "Y2": "3 Au at 3.08 Å, 9 Ga at 3.09 to 3.25 Å and 1 Y at 3.60 Å", "Au": "4 Ga (2 at 2.58, 1 at 2.61 and 1 at 2.96 Å) and 6 Y (3 at 3.08, 1 at 3.20 and 2 at 3.22 Å)", "Ga1": "3 Ga (1 at 2.55 and 2 at 2.58 Å), 1 Au at 2.96 Å and 6 Y at 3.09 to 3.24 Å", "Ga2": "2 Ga at 2.55 and 2.94 Å, 2 Au at 2.58 Å and 6 Y at 3.05 to 3.25 Å", "Ga3": "3 Ga (2 at 2.58 and 1 at 2.94 Å), 1 Au at 2.61 Å and 6 Y at 3.06 to 3.25 Å"}, "lowest_mixture_of_other_formulas": [{"formula": "YGa2", "space_group": "P6/mmm", "share_of_atoms": 0.5, "formation_energy_eV_per_atom": -0.773, "structure_is_from": "the Materials Project"}, {"formula": "YAuGa", "space_group": "Imm2", "share_of_atoms": 0.5, "formation_energy_eV_per_atom": -0.921, "structure_is_by_analogy": true}], "energy_above_that_mixture_meV_per_atom": 40}, "notes_on_the_results": {"notes": ["Another structure of this formula, one built by analogy with a form of Y₂AgGa₃, in space group P3m1, lies 11 meV per atom below the crystal. That structure has a formation energy of −0.818 eV per atom and 20.7 Å³ per atom, and is listed with 6 atoms in its primitive cell. On its own mesh of k-points, that structure's gap is zero in r²SCAN.", "The magnetic order is undecided, since the lowest states are too close to rank with confidence. DFT often gives a metal weak moments that the real one lacks, so this one's may not be real."]}, "run_times": {"relaxation_and_ground_state": ["The learned potential PET-MAD, first guess at the structure, which DFT may not use (6 atoms): 9 s on 4 vCPUs (AMD EPYC).", "Our DFT code, r²SCAN single point, 7 runs (6 atoms): from 14 s (75 k-points, spin-polarised) to 37 s (288 k-points, spin-polarised, light settings) on 4 vCPUs (AMD EPYC), summing to 3.0 min.", "Our DFT code, r²SCAN single point, 5 runs (spin-polarised): from 29 s (6 atoms, 768 k-points) to 50 s (12 atoms, 144 k-points, light settings) on 16 vCPUs (AMD EPYC), summing to 3.4 min.", "Our DFT code, r²SCAN relaxation, 2 runs (6 atoms): 26 s (320 k-points, spin-polarised, 6 steps) and 27 s (768 k-points, 5 steps) on 16 vCPUs (AMD EPYC).", "Our DFT code, r²SCAN single point with band energies (6 atoms, 768 k-points, bands at 505 k-points, spin-polarised): 43 s on 16 vCPUs (AMD EPYC).", "Our DFT code, r²SCAN single point with density of states (6 atoms, 196 k-points, 1,568-point k-mesh for the density of states, spin-polarised): 16 s on 16 vCPUs (AMD EPYC).", "Our DFT code, r²SCAN+SOC single point with density of states (6 atoms, 196 k-points, 1,568-point k-mesh for the density of states): 72 s on 16 vCPUs (AMD EPYC).", "Together these used 1.9 vCPU-hours."]}}